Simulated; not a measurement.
{"subject": "A step of wet etching: the Si–N bond of Si(NH₂)₃–NH₂, attacked in water by HO₂⁻, keeping its O–O bond, with 3 further water molecules", "context": "The cluster is a free molecule that stands for one site of silicon nitride, with no lattice to hold it. The etchant is met in the SC-1 clean. Clusters and etchants are crossed systematically, so this needn't be a workable etch, and one step's rate isn't a film's etch rate.", "cluster_smiles": "N[Si:1](N)(N)[NH2:2]", "etchant_smiles": "[O-:3]O", "numbered_atoms": "1 is the centre, 2 leaves it, and 3 or an atom like it attacks. Protons on N, O, S and halogens are free to move, so the names are of the starting forms.", "total_charge": -1, "method": {"search": "A learned potential (OrbMol-v2), with a correction for the solvent that we fitted to DFT, searched at random for the complexes, intermediates and saddles, with protons passing directly or by way of the other molecules. It kept only paths on which the named etchant breaks the named bond, though a water may bind the centre too, and which leave the cluster's other bonds whole. So an attack by another of the molecules, on another bond or on a capping group may be faster. Most of that search ran on a quicker network that we taught to copy the potential, which then refined the lowest. All structures are closed shells, so no path by way of radicals, or of the solid's own electrons and holes, was searched.", "structures_and_vibrations": "B3LYP-D4 in PySCF, in a C-PCM continuum of water with SMD's radii (but at least 2 Å for metals), then converged the lowest candidates, followed each saddle downhill to both its ends by relaxations in short steps, and gave the vibrations, by differences of its forces. Its basis is def2-SVP on H to F, and def2-TZVP on heavier atoms without the main groups' f functions, with diffuse functions on N, chalcogens and halogens. Every structure, vibration and energy here is from DFT or beyond. ", "energies": "Final energies are single points by PySCF, in the def2-TZVPD basis with density fitting, in SMD's continuum of water at 25 °C, with SMD18's radii for Br and I and at least 2 Å for each metal. Elements past Kr have def2's scalar-relativistic core potentials, and there is no other relativity, no spin–orbit coupling and no counterpoise correction. The second continuum is C-PCM, with 1.2 times the van der Waals radii (1.32 Å for H, and at least 2.4 Å for metals) and no surface tensions. The values in a vacuum are on the same structures. There most ions with two or more negative charges don't bind their last electrons, which only the basis holds in. CCSD(T) is a composite estimate of its basis limit in a vacuum, with ωB97M-V's solvation energy added: Hartree–Fock in quadruple zeta, MP2's correlation extrapolated from triple and quadruple zeta (both by PySCF), and Psi4's DLPNO-CCSD(T) less its local MP2 in triple zeta, with its normal cut-offs, but for a tight one on pairs and looser ones on triples. The bases are jun-cc-pV(n+d)Z for H, B to F and Al to Cl, cc-pwCVnZ for the d block, and aug-cc-pwCVnZ less its highest diffuse shell for the heavier p block, with core potentials from Cu on. The d block's outer cores and the heavier p block's d shells are correlated, and other cores are frozen. On 14 small reactions of ours, the local approximation was 0.014 eV (0.6% of their mean size) from canonical CCSD(T) on average, and at most 0.04 eV (3%), and bound every complex a little too weakly.", "charges_and_bond_orders": "Charges, Wiberg's bond orders (both in intrinsic atomic orbitals) and frontier levels are ωB97M-V's in SMD. Atoms are numbered by their lines in that point's own structure, and angles are in degrees.", "free_energies": "A free energy adds to each method's energy the zero-point and thermal terms of a rigid rotor and harmonic oscillator, with Grimme's free-rotor entropy for soft modes, at 1 mol/L. Each state is the lowest arrangement that was found for it, with no symmetry number or entropy of conformers, so values are for one bond. Changes of conformer and of hydrogen bonds, the moves of protons away from an intermediate's centre or within the reactants' and products' complexes, and a metal's uptake of water are all taken to be fast.", "barriers_and_rates": "The barrier is the largest rise in free energy along the path, from the separate reactants, their complex, or any intermediate that is reached before that rise's top. B3LYP-D4, with estimated thermal terms, judges which minima off the path are so reached. But where such a minimum seemed deep enough to raise the barrier, and its way in lay within about 30 kJ/mol of that top, ωB97M-V at 25 °C settles it for all methods. Every method's barrier is along the path that is lowest by ωB97M-V, which needn't be its own lowest. Rates are Eyring's, with no tunnelling or recrossing. The continuum is that of pure water at 25 °C at every temperature, which is a rough stand-in for a hot or concentrated bath, and its own entropy is counted in the energy. Bringing molecules together costs a gas's entropy here, so a barrier from the separate reactants probably grows too fast with temperature, by roughly 15 kJ/mol in 100 K, and these rates give no reliable activation energy."}, "known_errors": "These calculations missed their check against measurements, in every method. On 31 measured rates of molecules in water, ωB97M-V's barriers are 13 kJ/mol (17%) off on average, which is over a hundredfold in rate. It orders 49 of 53 clearly different pairs of molecules' rates rightly, but its differences are about as far off as the measured ones are large. Against 19 etch rates of Si, Ge and their compounds, each taken as one site's barrier, it's 27 kJ/mol (30%) off, and orders only 16 of 21 clear pairs rightly, so it doesn't predict selectivities. Its 22 activation energies are 30 kJ/mol (51%) too low on average. No molecule tested an oxidation, fluoride's attack on Si, or any bond of Si or Ge but Si–O, and nothing tested HfO₂, ZrO₂, a low-k film or any III–V compound but AlN. For Si–N bonds, ωB97M-V's barriers are 38 kJ/mol (40%) too low on average against six etch rates of silicon nitride, and they wrongly make it faster than silica in dilute HF. In our own tests, three new searches in place of the one, with an earlier and less thorough way of following them up, moved 102 barriers by 4 kJ/mol (6%) on average, 13 of them by over 10, and by at most 26. Converging and vibrating the structures again in a triple-zeta basis on every atom moved 21 smaller cases' barriers by 1.2 kJ/mol (1.4%) on average, and by at most 4. The forces leave out the grid's response. Adding it, on a finer grid, moved 34 structures' free energies by 0.3 kJ/mol on average (0.4% of a typical barrier), and by at most 3.", "separate_reactants": {"about": "The zero of every level is the cluster alone at 1 mol/L, and the etchant together with its waters at 1 mol/L, each in the continuum. The etchant's waters are arranged as in a further search, for forms with fewer hydrogen bonds, whose softer vibrations lower the free energy. ", "cluster": {"centre": "Si2", "centre's_charge": 1.73, "centre's_neighbours": [{"atoms": "Si2–N5", "group": "NH₂, which leaves", "length_ang": 1.724, "bond_order": 0.8, "charge": -1.06, "hydrogen_bonds_accepted": 0}, {"atoms": "Si2–N1", "group": "NH₂", "length_ang": 1.724, "bond_order": 0.8, "charge": -1.06, "hydrogen_bonds_accepted": 0, "angle_from_the_leaving_atom": 103}, {"atoms": "Si2–N3", "group": "NH₂", "length_ang": 1.724, "bond_order": 0.8, "charge": -1.06, "hydrogen_bonds_accepted": 0, "angle_from_the_leaving_atom": 103}, {"atoms": "Si2–N4", "group": "NH₂", "length_ang": 1.724, "bond_order": 0.8, "charge": -1.06, "hydrogen_bonds_accepted": 0, "angle_from_the_leaving_atom": 123}], "highest_filled_eV": -9.204, "lowest_empty_eV": 0.841}, "etchant_with_its_waters": {"molecules": "HO₂⁻ + 3 H₂O", "highest_filled_eV": -8.871, "imaginary_modes_counted_as_real_per_cm": ["54i"]}}, "mechanism": "associative: the centre takes a new group, and the bond breaks afterwards", "lowest_path_found": [{"point": "the reactants' complex", "molecules": "SiH₈N₄ + HO₂⁻ + 3 H₂O", "free_energy_at_25_C_kJ_per_mol": {"ωB97M-V": 31.6, "PBE0-D3(BJ)": 22.8, "r²SCAN-D4": 21.9, "LC-ωPBE-D3(BJ)": 31.6, "CCSD(T)": 33.5, "ωB97M-V in C-PCM": 41.5}, "energy_without_thermal_terms_by_ωB97M-V_kJ_per_mol": -40.7, "centre": "Si2", "centre's_charge": 1.76, "centre's_neighbours": [{"atoms": "Si2–N5", "group": "NH₂, which leaves", "length_ang": 1.721, "bond_order": 0.8, "charge": -1.03, "hydrogen_bonds_accepted": 1}, {"atoms": "Si2–N1", "group": "NH₂", "length_ang": 1.737, "bond_order": 0.76, "charge": -1.03, "hydrogen_bonds_accepted": 1, "angle_from_the_leaving_atom": 107}, {"atoms": "Si2–N3", "group": "NH₂", "length_ang": 1.719, "bond_order": 0.82, "charge": -1.05, "hydrogen_bonds_accepted": 0, "angle_from_the_leaving_atom": 105}, {"atoms": "Si2–N4", "group": "NH₂", "length_ang": 1.741, "bond_order": 0.76, "charge": -1.01, "hydrogen_bonds_accepted": 1, "angle_from_the_leaving_atom": 113}]}, {"point": "saddle 1", "what": "Between the two ends of its descents, Si2–O6 forms.", "unstable_mode_per_cm": "148i", "that_mode_mostly_changes": ["Si2–O6"], "free_energy_at_25_C_kJ_per_mol": {"ωB97M-V": 63.0, "PBE0-D3(BJ)": 61.7, "r²SCAN-D4": 55.6, "LC-ωPBE-D3(BJ)": 66.4, "CCSD(T)": 66.4, "ωB97M-V in C-PCM": 75.0}, "energy_without_thermal_terms_by_ωB97M-V_kJ_per_mol": -13.9, "centre": "Si2", "centre's_charge": 1.71, "centre's_neighbours": [{"atoms": "Si2–N5", "group": "NH₂, which leaves", "length_ang": 1.723, "bond_order": 0.82, "charge": -1.04, "hydrogen_bonds_accepted": 0}, {"atoms": "Si2–N1", "group": "NH₂", "length_ang": 1.777, "bond_order": 0.7, "charge": -1.01, "hydrogen_bonds_accepted": 1, "angle_from_the_leaving_atom": 104}, {"atoms": "Si2–N3", "group": "NH₂", "length_ang": 1.752, "bond_order": 0.73, "charge": -1.0, "hydrogen_bonds_accepted": 1, "angle_from_the_leaving_atom": 122}, {"atoms": "Si2–N4", "group": "NH₂", "length_ang": 1.752, "bond_order": 0.73, "charge": -1.01, "hydrogen_bonds_accepted": 1, "angle_from_the_leaving_atom": 115}, {"atoms": "Si2–O6", "group": "O(O)", "length_ang": 2.448, "bond_order": 0.17, "charge": -0.63, "hydrogen_bonds_accepted": 1, "angle_from_the_leaving_atom": 78}]}, {"point": "intermediate 1", "what": "an adduct", "molecules": "SiH₉N₄O₂⁻ + 3 H₂O", "free_energy_at_25_C_kJ_per_mol": {"ωB97M-V": 50.9, "PBE0-D3(BJ)": 46.7, "r²SCAN-D4": 41.2, "LC-ωPBE-D3(BJ)": 54.9, "CCSD(T)": 49.7, "ωB97M-V in C-PCM": 55.2}, "energy_without_thermal_terms_by_ωB97M-V_kJ_per_mol": -38.8, "centre": "Si2", "centre's_charge": 1.69, "centre's_neighbours": [{"atoms": "Si2–N5", "group": "NH₂, which leaves", "length_ang": 1.776, "bond_order": 0.72, "charge": -1.04, "hydrogen_bonds_accepted": 0}, {"atoms": "Si2–N1", "group": "NH₂", "length_ang": 1.841, "bond_order": 0.61, "charge": -1.0, "hydrogen_bonds_accepted": 1, "angle_from_the_leaving_atom": 98}, {"atoms": "Si2–N3", "group": "NH₂", "length_ang": 1.779, "bond_order": 0.7, "charge": -0.99, "hydrogen_bonds_accepted": 1, "angle_from_the_leaving_atom": 116}, {"atoms": "Si2–N4", "group": "NH₂", "length_ang": 1.771, "bond_order": 0.72, "charge": -1.0, "hydrogen_bonds_accepted": 1, "angle_from_the_leaving_atom": 121}, {"atoms": "Si2–O6", "group": "O(O)", "length_ang": 1.896, "bond_order": 0.44, "charge": -0.61, "hydrogen_bonds_accepted": 0, "angle_from_the_leaving_atom": 87}]}, {"point": "saddle 2", "what": "Between the two ends of its descents, H22 moves from O9 to N4.", "unstable_mode_per_cm": "1053i", "that_mode_mostly_changes": ["N4–H22", "O9–H22"], "free_energy_at_25_C_kJ_per_mol": {"ωB97M-V": 48.8, "PBE0-D3(BJ)": 42.8, "r²SCAN-D4": 34.8, "LC-ωPBE-D3(BJ)": 47.2, "CCSD(T)": 51.1, "ωB97M-V in C-PCM": 57.4}, "energy_without_thermal_terms_by_ωB97M-V_kJ_per_mol": -22.4, "note": "By ωB97M-V, with the thermal terms, it lies under a neighbouring minimum, and so is no barrier from that side.", "centre": "Si2", "centre's_charge": 1.69, "centre's_neighbours": [{"atoms": "Si2–N5", "group": "NH₂, which leaves", "length_ang": 1.771, "bond_order": 0.7, "charge": -1.0, "hydrogen_bonds_accepted": 1}, {"atoms": "Si2–N1", "group": "NH₂", "length_ang": 1.773, "bond_order": 0.71, "charge": -1.02, "hydrogen_bonds_accepted": 1, "angle_from_the_leaving_atom": 119}, {"atoms": "Si2–N3", "group": "NH₂", "length_ang": 1.742, "bond_order": 0.79, "charge": -1.04, "hydrogen_bonds_accepted": 0, "angle_from_the_leaving_atom": 121}, {"atoms": "Si2–N4", "group": "NH₂", "length_ang": 1.897, "bond_order": 0.52, "charge": -0.89, "hydrogen_bonds_accepted": 1, "angle_from_the_leaving_atom": 90}, {"atoms": "Si2–O6", "group": "O(O)", "length_ang": 1.857, "bond_order": 0.47, "charge": -0.59, "hydrogen_bonds_accepted": 0, "angle_from_the_leaving_atom": 91}], "other_changing_bonds": [{"atoms": "N4–H22", "length_ang": 1.298, "bond_order": 0.45}, {"atoms": "O9–H22", "length_ang": 1.224, "bond_order": 0.43}]}, {"point": "intermediate 2", "what": "an adduct", "molecules": "SiH₉N₄O₂⁻ + 3 H₂O", "free_energy_at_25_C_kJ_per_mol": {"ωB97M-V": 24.1, "PBE0-D3(BJ)": 24.4, "r²SCAN-D4": 14.7, "LC-ωPBE-D3(BJ)": 26.1, "CCSD(T)": 26.1, "ωB97M-V in C-PCM": 38.3}, "energy_without_thermal_terms_by_ωB97M-V_kJ_per_mol": -51.9, "note": "It's the same molecule as intermediate 3, but for its conformer and any protons away from the centre, with a like group named as the one that leaves. So no saddle need be crossed between them.", "centre": "Si2", "centre's_charge": 1.71, "centre's_neighbours": [{"atoms": "Si2–N5", "group": "NH₂, which leaves", "length_ang": 1.766, "bond_order": 0.72, "charge": -1.02, "hydrogen_bonds_accepted": 1}, {"atoms": "Si2–N1", "group": "NH₃", "length_ang": 2.107, "bond_order": 0.34, "charge": -0.77, "hydrogen_bonds_accepted": 0, "angle_from_the_leaving_atom": 85}, {"atoms": "Si2–N3", "group": "NH₂", "length_ang": 1.736, "bond_order": 0.8, "charge": -1.04, "hydrogen_bonds_accepted": 0, "angle_from_the_leaving_atom": 121}, {"atoms": "Si2–N4", "group": "NH₂", "length_ang": 1.764, "bond_order": 0.72, "charge": -1.02, "hydrogen_bonds_accepted": 1, "angle_from_the_leaving_atom": 115}, {"atoms": "Si2–O6", "group": "O(O)", "length_ang": 1.746, "bond_order": 0.58, "charge": -0.65, "hydrogen_bonds_accepted": 0, "angle_from_the_leaving_atom": 90}], "imaginary_modes_counted_as_real_per_cm": ["28i"]}, {"point": "intermediate 3", "what": "an adduct", "molecules": "SiH₉N₄O₂⁻ + 3 H₂O", "free_energy_at_25_C_kJ_per_mol": {"ωB97M-V": 27.8, "PBE0-D3(BJ)": 28.7, "r²SCAN-D4": 17.5, "LC-ωPBE-D3(BJ)": 30.9, "CCSD(T)": 29.2, "ωB97M-V in C-PCM": 40.9}, "energy_without_thermal_terms_by_ωB97M-V_kJ_per_mol": -52.8, "note": "It's the same molecule as intermediate 2, but for its conformer and any protons away from the centre, with a like group named as the one that leaves. So no saddle need be crossed between them.", "centre": "Si2", "centre's_charge": 1.71, "centre's_neighbours": [{"atoms": "Si2–N5", "group": "NH₃, which leaves", "length_ang": 2.111, "bond_order": 0.34, "charge": -0.77, "hydrogen_bonds_accepted": 0}, {"atoms": "Si2–N1", "group": "NH₂", "length_ang": 1.768, "bond_order": 0.7, "charge": -1.01, "hydrogen_bonds_accepted": 1, "angle_from_the_leaving_atom": 86}, {"atoms": "Si2–N3", "group": "NH₂", "length_ang": 1.741, "bond_order": 0.78, "charge": -1.05, "hydrogen_bonds_accepted": 0, "angle_from_the_leaving_atom": 86}, {"atoms": "Si2–N4", "group": "NH₂", "length_ang": 1.745, "bond_order": 0.77, "charge": -1.05, "hydrogen_bonds_accepted": 0, "angle_from_the_leaving_atom": 85}, {"atoms": "Si2–O6", "group": "O(O)", "length_ang": 1.748, "bond_order": 0.58, "charge": -0.65, "hydrogen_bonds_accepted": 0, "angle_from_the_leaving_atom": 175}]}, {"point": "saddle 3", "what": "Between the two ends of its descents, Si2–N5 breaks.", "unstable_mode_per_cm": "109i", "that_mode_mostly_changes": ["Si2–N5"], "free_energy_at_25_C_kJ_per_mol": {"ωB97M-V": 30.4, "PBE0-D3(BJ)": 34.4, "r²SCAN-D4": 24.2, "LC-ωPBE-D3(BJ)": 37.9, "CCSD(T)": 34.3, "ωB97M-V in C-PCM": 39.1}, "energy_without_thermal_terms_by_ωB97M-V_kJ_per_mol": -40.8, "centre": "Si2", "centre's_charge": 1.75, "centre's_neighbours": [{"atoms": "Si2–N5", "group": "NH₃, which leaves", "length_ang": 2.596, "bond_order": 0.16, "charge": -0.83, "hydrogen_bonds_accepted": 0}, {"atoms": "Si2–N1", "group": "NH₂", "length_ang": 1.751, "bond_order": 0.72, "charge": -1.0, "hydrogen_bonds_accepted": 1, "angle_from_the_leaving_atom": 81}, {"atoms": "Si2–N3", "group": "NH₂", "length_ang": 1.727, "bond_order": 0.8, "charge": -1.05, "hydrogen_bonds_accepted": 0, "angle_from_the_leaving_atom": 81}, {"atoms": "Si2–N4", "group": "NH₂", "length_ang": 1.73, "bond_order": 0.79, "charge": -1.05, "hydrogen_bonds_accepted": 0, "angle_from_the_leaving_atom": 79}, {"atoms": "Si2–O6", "group": "O(O)", "length_ang": 1.701, "bond_order": 0.65, "charge": -0.64, "hydrogen_bonds_accepted": 0, "angle_from_the_leaving_atom": 175}]}, {"point": "the products' complex", "molecules": "SiH₈N₃O₃⁻ + NH₃ + 2 H₂O", "free_energy_at_25_C_kJ_per_mol": {"ωB97M-V": -17.7, "PBE0-D3(BJ)": -16.8, "r²SCAN-D4": -30.2, "LC-ωPBE-D3(BJ)": -14.2, "CCSD(T)": -16.9, "ωB97M-V in C-PCM": -8.0}, "energy_without_thermal_terms_by_ωB97M-V_kJ_per_mol": -94.4, "centre": "Si2", "centre's_charge": 1.74, "centre's_neighbours": [{"atoms": "Si2–N5", "group": "NH₃, which leaves", "length_ang": 3.997, "bond_order": 0, "charge": -0.86, "hydrogen_bonds_accepted": 1}, {"atoms": "Si2–N1", "group": "NH₃", "length_ang": 2.01, "bond_order": 0.4, "charge": -0.78, "hydrogen_bonds_accepted": 0}, {"atoms": "Si2–N3", "group": "NH₂", "length_ang": 1.763, "bond_order": 0.72, "charge": -1.03, "hydrogen_bonds_accepted": 1}, {"atoms": "Si2–N4", "group": "NH₂", "length_ang": 1.737, "bond_order": 0.79, "charge": -1.05, "hydrogen_bonds_accepted": 0}, {"atoms": "Si2–O7", "group": "O(O)", "length_ang": 1.783, "bond_order": 0.56, "charge": -0.65, "hydrogen_bonds_accepted": 0}, {"atoms": "Si2–O9", "group": "OH", "length_ang": 1.685, "bond_order": 0.69, "charge": -0.97, "hydrogen_bonds_accepted": 0}], "imaginary_modes_counted_as_real_per_cm": ["13i"]}], "barrier": {"at_25_C_kJ_per_mol": {"ωB97M-V": 63.0, "PBE0-D3(BJ)": 61.7, "r²SCAN-D4": 55.6, "LC-ωPBE-D3(BJ)": 66.4, "CCSD(T)": 66.4, "ωB97M-V in C-PCM": 75.0}, "range_over_the_methods_kJ_per_mol": 19.4, "that_range_as_percent_of_ωB97M-V's_barrier": 31, "by_ωB97M-V_it_runs": "from the separate reactants to saddle 1", "its_parts_by_ωB97M-V_kJ_per_mol": {"energy_in_a_vacuum": -25.5, "the_continuum": 11.6, "zero_point_energy": 16.5, "thermal_enthalpy": -6.5, "minus_T_times_entropy": 66.8}, "the_same_rise_by_the_structures'_B3LYP-D4_kJ_per_mol": 68.3}, "rates": [{"celsius": 25, "barrier_by_ωB97M-V_kJ_per_mol": 63.0, "log10_of_the_rate_per_second_with_1_mol_per_L_of_etchant": {"ωB97M-V": 1.8, "PBE0-D3(BJ)": 2.0, "r²SCAN-D4": 3.0, "LC-ωPBE-D3(BJ)": 1.2, "CCSD(T)": 1.2, "ωB97M-V in C-PCM": -0.4}, "log10_of_the_dilute_rate_constant_from_the_separate_reactants_by_ωB97M-V_L_per_mol_s": 1.8}, {"celsius": 80, "barrier_by_ωB97M-V_kJ_per_mol": 75.0, "log10_of_the_rate_per_second_with_1_mol_per_L_of_etchant": {"ωB97M-V": 1.8, "PBE0-D3(BJ)": 2.0, "r²SCAN-D4": 2.9, "LC-ωPBE-D3(BJ)": 1.3, "CCSD(T)": 1.3, "ωB97M-V in C-PCM": 0.0}}], "ways_into_side_wells": [{"from": "the reactants' complex", "to": "an adduct", "point": "saddle 4", "what": "Between the two ends of its descents, Si2–O9 forms and H22 moves from O9 to O7.", "unstable_mode_per_cm": "150i", "that_mode_mostly_changes": ["Si2–O9"], "free_energy_at_25_C_kJ_per_mol": {"ωB97M-V": 80.6, "PBE0-D3(BJ)": 75.5, "r²SCAN-D4": 69.0, "LC-ωPBE-D3(BJ)": 84.0, "CCSD(T)": 84.6, "ωB97M-V in C-PCM": 80.9}, "energy_without_thermal_terms_by_ωB97M-V_kJ_per_mol": 5.6, "centre": "Si2", "centre's_charge": 1.72, "centre's_neighbours": [{"atoms": "Si2–N5", "group": "NH₂, which leaves", "length_ang": 1.768, "bond_order": 0.71, "charge": -0.98, "hydrogen_bonds_accepted": 1}, {"atoms": "Si2–N1", "group": "NH₂", "length_ang": 1.752, "bond_order": 0.74, "charge": -1.0, "hydrogen_bonds_accepted": 1, "angle_from_the_leaving_atom": 117}, {"atoms": "Si2–N3", "group": "NH₂", "length_ang": 1.734, "bond_order": 0.79, "charge": -1.05, "hydrogen_bonds_accepted": 0, "angle_from_the_leaving_atom": 114}, {"atoms": "Si2–N4", "group": "NH₂", "length_ang": 1.761, "bond_order": 0.75, "charge": -1.06, "hydrogen_bonds_accepted": 0, "angle_from_the_leaving_atom": 99}, {"atoms": "Si2–O9", "group": "OH", "length_ang": 2.42, "bond_order": 0.18, "charge": -0.88, "hydrogen_bonds_accepted": 2, "angle_from_the_leaving_atom": 79}], "other_changing_bonds": [{"atoms": "O7–H22", "length_ang": 1.069, "bond_order": 0.6}, {"atoms": "O9–H22", "length_ang": 1.433, "bond_order": 0.27}]}, {"from": "an adduct", "to": "an adduct", "point": "saddle 5", "what": "Between the two ends of its descents, H22 moves from O7 to N3.", "unstable_mode_per_cm": "961i", "that_mode_mostly_changes": ["N3–H22", "O7–H22"], "free_energy_at_25_C_kJ_per_mol": {"ωB97M-V": 54.9, "PBE0-D3(BJ)": 43.5, "r²SCAN-D4": 33.6, "LC-ωPBE-D3(BJ)": 53.9, "CCSD(T)": 55.2, "ωB97M-V in C-PCM": 60.1}, "energy_without_thermal_terms_by_ωB97M-V_kJ_per_mol": -31.4, "centre": "Si2", "centre's_charge": 1.7, "centre's_neighbours": [{"atoms": "Si2–N5", "group": "NH₂, which leaves", "length_ang": 1.86, "bond_order": 0.59, "charge": -1.0, "hydrogen_bonds_accepted": 1}, {"atoms": "Si2–N1", "group": "NH₂", "length_ang": 1.782, "bond_order": 0.69, "charge": -0.99, "hydrogen_bonds_accepted": 1, "angle_from_the_leaving_atom": 90}, {"atoms": "Si2–N3", "group": "NH₂", "length_ang": 1.835, "bond_order": 0.58, "charge": -0.89, "hydrogen_bonds_accepted": 1, "angle_from_the_leaving_atom": 89}, {"atoms": "Si2–N4", "group": "NH₂", "length_ang": 1.739, "bond_order": 0.82, "charge": -1.03, "hydrogen_bonds_accepted": 0, "angle_from_the_leaving_atom": 94}, {"atoms": "Si2–O9", "group": "OH", "length_ang": 1.82, "bond_order": 0.51, "charge": -0.92, "hydrogen_bonds_accepted": 1, "angle_from_the_leaving_atom": 175}], "other_changing_bonds": [{"atoms": "N3–H22", "length_ang": 1.293, "bond_order": 0.44}, {"atoms": "O7–H22", "length_ang": 1.228, "bond_order": 0.42}]}, {"from": "an adduct", "to": "an adduct", "point": "saddle 6", "what": "Between the two ends of its descents, H17 moves from O6 to N5 and H22 moves from O9 to O7.", "unstable_mode_per_cm": "480i", "that_mode_mostly_changes": ["O6–H17", "N5–H17"], "free_energy_at_25_C_kJ_per_mol": {"ωB97M-V": 44.8, "PBE0-D3(BJ)": 35.4, "r²SCAN-D4": 19.2, "LC-ωPBE-D3(BJ)": 41.0, "CCSD(T)": 47.0, "ωB97M-V in C-PCM": 68.6}, "energy_without_thermal_terms_by_ωB97M-V_kJ_per_mol": -31.6, "centre": "Si2", "centre's_charge": 1.72, "centre's_neighbours": [{"atoms": "Si2–N5", "group": "NH₃, which leaves", "length_ang": 1.9, "bond_order": 0.52, "charge": -0.84, "hydrogen_bonds_accepted": 0}, {"atoms": "Si2–N1", "group": "NH₂", "length_ang": 1.736, "bond_order": 0.78, "charge": -1.06, "hydrogen_bonds_accepted": 0, "angle_from_the_leaving_atom": 92}, {"atoms": "Si2–N3", "group": "NH₂", "length_ang": 1.734, "bond_order": 0.79, "charge": -1.05, "hydrogen_bonds_accepted": 0, "angle_from_the_leaving_atom": 93}, {"atoms": "Si2–N4", "group": "NH₃", "length_ang": 2.042, "bond_order": 0.39, "charge": -0.76, "hydrogen_bonds_accepted": 0, "angle_from_the_leaving_atom": 180}, {"atoms": "Si2–O9", "group": "OH", "length_ang": 1.67, "bond_order": 0.71, "charge": -0.96, "hydrogen_bonds_accepted": 1, "angle_from_the_leaving_atom": 94}], "other_changing_bonds": [{"atoms": "N5–H17", "length_ang": 1.184, "bond_order": 0.56}, {"atoms": "O6–H17", "length_ang": 1.351, "bond_order": 0.31}, {"atoms": "O7–H22", "length_ang": 1.486, "bond_order": 0.23}, {"atoms": "O9–H22", "length_ang": 1.049, "bond_order": 0.62}]}], "net_reaction": {"about": "That bond's reaction with the neutral reagent, between separate molecules in the continuum with no explicit water, each at 1 mol/L but for water, which is pure. Against eight measured equilibria, ωB97M-V's net reactions are 28 kJ/mol (109%) too favourable for the four in which HF replaces a borate's OH, and 6 (47%) off on average for the rest.", "smiles": "N[Si](N)(N)N + OO >> N + N[Si](N)(N)OO", "free_energy_at_25_C_kJ_per_mol": {"ωB97M-V": -37.3, "PBE0-D3(BJ)": -34.1, "r²SCAN-D4": -42.7, "LC-ωPBE-D3(BJ)": -32.8, "CCSD(T)": -36.5, "ωB97M-V in C-PCM": -40.2}, "energy_without_thermal_terms_by_ωB97M-V_kJ_per_mol": -34.8}, "other_saddles_or_held_points": {"about": "These are the structures' own B3LYP-D4 energies, with no thermal terms, above the reactants' complex. None is on the paths above.", "list": [{"between": ["an adduct", "an adduct"], "is_a_saddle": true, "energy_kJ_per_mol": 9.5, "changing_bonds_ang": ["N–H 1.23", "O–H 1.29"]}, {"between": ["an adduct", "an adduct"], "is_a_saddle": true, "energy_kJ_per_mol": 19.1, "changing_bonds_ang": ["N–H 1.30", "O–H 1.22"]}, {"between": ["an adduct", "an adduct"], "is_a_saddle": true, "energy_kJ_per_mol": 31.5, "changing_bonds_ang": ["N–H 1.28", "O–H 1.24"]}, {"between": ["intermediate 3", "intermediate 1"], "is_a_saddle": true, "energy_kJ_per_mol": 37.9, "changing_bonds_ang": ["N–H 1.30", "O–H 1.22"]}, {"between": ["the products' complex", "an adduct"], "is_a_saddle": true, "energy_kJ_per_mol": 42.4, "changing_bonds_ang": ["Si–N 2.81"]}, {"between": ["an adduct", "an adduct"], "is_a_saddle": true, "energy_kJ_per_mol": 55.3, "changing_bonds_ang": ["Si–O 2.71"]}, {"between": ["an adduct", "an adduct"], "is_a_saddle": true, "energy_kJ_per_mol": 64.1, "changing_bonds_ang": ["Si–O 2.62"]}, {"between": ["the reactants' complex", "intermediate 3"], "is_a_saddle": true, "energy_kJ_per_mol": 64.1, "changing_bonds_ang": ["Si–O 2.00", "N–H 1.26", "O–H 1.23"]}, {"between": ["the reactants' complex", "intermediate 2"], "is_a_saddle": true, "energy_kJ_per_mol": 65.1, "changing_bonds_ang": ["Si–O 2.00", "N–H 1.27", "O–H 1.23"]}]}, "starts_in_the_search": 8786, "series": ["Si–NH₂, with NH₂ or OH on the centre, in which what changes is the number of OH groups on the centre", "Si–NH₂, with NH₂ or F on the centre, in which what changes is the number of F groups on the centre", "Si–NH₂, with NH₂ or NHSiH₃ on the centre, in which what changes is the number of NHSiH₃ groups on the centre", "Si(NH₂)₃ bound to N, in which what changes is the group that leaves", "Si(NH₂)₃–NH₂ with each etchant"], "structures_ang": {"the separate cluster": ["N -1.198 -1.166 0.421", "Si 0.000 -0.001 -0.001", "N 0.064 1.573 0.702", "N -0.334 0.322 -1.661", "N 1.466 -0.730 0.536", "H -1.166 -1.616 1.333", "H -2.162 -1.032 0.125", "H -0.646 2.262 0.464", "H 0.356 1.682 1.670", "H -0.529 -0.448 -2.296", "H 0.169 1.063 -2.143", "H 2.333 -0.197 0.517", "H 1.647 -1.711 0.332"], "the reactants' complex": ["N -0.798 -0.709 -2.095", "Si -1.584 0.276 -0.900", "N -3.217 0.768 -1.118", "N -1.478 -0.701 0.537", "N -0.682 1.738 -0.788", "O 1.983 -0.494 1.190", "O 1.021 -1.555 1.505", "O 4.106 -1.126 2.561", "O 0.719 1.756 1.788", "O 2.035 -0.585 -1.467", "H -1.010 -1.708 -2.081", "H -0.854 -0.384 -3.061", "H -3.465 1.390 -1.887", "H -3.967 0.102 -0.947", "H -1.877 -1.638 0.445", "H -1.884 -0.278 1.373", "H 0.216 1.805 -1.264", "H -1.178 2.627 -0.835", "H 0.167 -1.204 1.127", "H 0.162 1.834 0.982", "H 3.268 -0.876 2.044", "H 3.969 -0.762 3.447", "H 1.227 0.906 1.612", "H 1.080 -0.642 -1.705", "H 2.039 -0.543 -0.463"], "saddle 1": ["N 1.493 1.529 -0.029", "Si 0.483 0.158 0.482", "N -0.980 1.057 0.831", "N 0.348 -0.763 -1.002", "N 1.404 -0.604 1.722", "O -1.003 -1.663 1.164", "O -1.888 -1.862 0.010", "O -2.314 1.518 -1.552", "O 0.194 2.727 -2.220", "O 0.461 -3.782 0.980", "H 1.626 2.262 0.670", "H 2.420 1.266 -0.366", "H -0.831 2.017 1.146", "H -1.625 0.591 1.466", "H 0.878 -1.633 -1.024", "H 0.543 -0.242 -1.856", "H 2.117 -0.054 2.196", "H 0.995 -1.295 2.344", "H -1.287 -1.489 -0.693", "H -1.870 1.302 -0.676", "H -2.407 0.661 -1.996", "H 0.686 2.329 -1.447", "H -0.709 2.358 -2.123", "H -0.106 -2.931 1.064", "H 1.370 -3.457 0.908"], "intermediate 1": ["N 1.360 -0.207 1.321", "Si 0.026 -0.896 0.255", "N -1.140 0.308 0.849", "N 0.960 -0.599 -1.220", "N -0.072 -2.514 0.982", "O -1.303 -1.488 -0.961", "O -2.449 -2.043 -0.245", "O 1.983 2.356 0.548", "O 0.731 2.057 -2.055", "O -1.686 2.468 -0.745", "H 1.115 -0.188 2.314", "H 2.230 -0.741 1.265", "H -2.465 2.206 -1.258", "H -0.925 0.722 1.756", "H 1.973 -0.599 -1.099", "H 0.732 -1.177 -2.027", "H 0.528 -2.705 1.782", "H -0.040 -3.314 0.349", "H -2.102 -0.029 0.877", "H 1.755 1.417 0.851", "H 1.608 2.398 -0.355", "H -0.156 2.311 -1.712", "H 0.795 1.090 -1.802", "H -1.470 1.662 -0.171", "H -1.988 -2.495 0.501"], "saddle 2": ["N 0.214 0.457 1.785", "Si 0.103 -0.658 0.410", "N 1.011 -2.144 0.400", "N 1.431 0.302 -0.546", "N -1.063 -0.305 -0.874", "O -1.184 -1.619 1.343", "O -2.330 -0.806 1.721", "O -0.693 -2.230 -2.835", "O 0.771 2.687 -1.029", "O -1.149 2.853 0.870", "H 0.142 0.030 2.708", "H 1.001 1.104 1.801", "H 0.575 -3.027 0.652", "H 1.753 -2.288 -0.278", "H 2.332 0.296 -0.060", "H 1.614 -0.119 -1.461", "H -2.043 -0.384 -0.607", "H -0.940 0.575 -1.374", "H -1.914 0.004 2.079", "H -0.121 -2.897 -2.427", "H -0.822 -1.542 -2.114", "H 1.120 1.540 -0.782", "H 1.539 3.250 -0.855", "H -0.466 2.898 0.144", "H -0.883 2.024 1.329"], "intermediate 2": ["N -1.326 1.921 1.075", "Si -0.282 0.194 0.469", "N 0.699 0.430 1.882", "N 0.010 1.064 -1.037", "N -1.855 -0.603 0.571", "O 0.442 -1.311 -0.044", "O 1.826 -1.161 -0.515", "O 1.532 -1.585 -3.044", "O -2.518 0.299 -2.068", "O 3.242 -1.830 1.521", "H -2.097 2.137 0.437", "H -1.735 1.821 2.009", "H 0.814 1.338 2.324", "H 2.673 -1.590 0.700", "H 0.801 0.679 -1.553", "H 0.115 2.076 -1.003", "H -1.814 -1.622 0.580", "H -2.498 -0.305 1.301", "H 1.554 -0.116 1.954", "H -0.731 2.753 1.108", "H 1.656 -1.414 -2.041", "H -2.581 -0.131 -1.181", "H -1.609 0.683 -1.969", "H 2.907 -2.689 1.818", "H 0.776 -1.035 -3.294"], "intermediate 3": ["N 0.550 1.232 -0.336", "Si 0.137 -0.120 0.725", "N -1.286 -0.043 1.725", "N 1.386 -1.309 0.993", "N 1.097 0.964 2.262", "O -0.553 -1.110 -0.539", "O -1.540 -0.405 -1.373", "O -3.809 -1.344 -0.638", "O -0.044 -0.255 -3.528", "O 2.440 0.417 -2.138", "H -0.170 1.333 -1.054", "H 0.714 2.147 0.080", "H -2.168 -0.301 1.289", "H 1.106 0.453 3.150", "H 1.790 -1.442 1.917", "H 1.271 -2.211 0.537", "H 0.651 1.866 2.451", "H 2.073 1.163 2.028", "H -1.433 0.695 2.409", "H 1.815 0.728 -1.408", "H -2.897 -0.957 -0.920", "H 0.837 -0.062 -3.151", "H -0.652 -0.305 -2.719", "H 2.830 -0.400 -1.794", "H -4.146 -0.732 0.031"], "saddle 3": ["N 0.478 1.187 -0.362", "Si 0.015 -0.240 0.541", "N -1.341 -0.051 1.594", "N 1.335 -1.283 0.945", "N 1.149 1.119 2.441", "O -0.618 -1.212 -0.701", "O -1.573 -0.493 -1.564", "O -3.881 -1.185 -0.641", "O 0.017 -0.222 -3.654", "O 2.416 0.482 -2.175", "H -0.247 1.419 -1.044", "H 0.691 2.027 0.172", "H -1.234 0.290 2.544", "H 1.202 0.597 3.319", "H 1.654 -1.345 1.907", "H 1.317 -2.211 0.524", "H 0.680 2.002 2.657", "H 2.111 1.354 2.184", "H -2.064 -0.766 1.544", "H 1.769 0.751 -1.450", "H -2.963 -0.901 -0.994", "H 0.877 -0.008 -3.239", "H -0.615 -0.316 -2.873", "H 2.832 -0.327 -1.844", "H -4.006 -0.667 0.167"], "the products' complex": ["N -2.058 0.076 0.229", "Si -0.310 -0.379 -0.654", "N -0.097 1.335 -1.008", "N -1.175 -1.454 -1.710", "N -1.377 2.088 2.306", "O 2.361 -0.936 -0.443", "O 1.239 -0.844 -1.402", "O 2.865 -3.470 -0.461", "O 0.168 -0.883 0.881", "O 2.462 1.630 0.269", "H -1.907 0.786 0.979", "H -2.469 -0.749 0.674", "H -0.889 1.971 -0.934", "H 0.404 1.534 -1.872", "H -2.765 0.449 -0.411", "H 2.115 -3.879 -0.005", "H 2.664 -2.468 -0.450", "H 1.536 1.777 -0.038", "H -0.662 2.671 1.864", "H -0.678 -1.898 -2.477", "H 2.567 0.660 0.033", "H 1.140 -1.055 0.775", "H -0.919 1.614 3.088", "H -2.152 -1.303 -1.949", "H -2.063 2.726 2.714"], "saddle 4": ["N 0.719 -1.218 -0.329", "Si 0.878 0.162 0.739", "N 1.898 1.481 0.262", "N 1.741 -0.625 2.056", "N -0.574 0.653 1.621", "O -2.849 -0.317 0.601", "O -2.861 0.431 -0.650", "O -1.629 -2.722 -0.061", "O -0.478 1.079 -1.044", "O 0.546 0.404 -3.339", "H 0.679 -0.999 -1.323", "H 1.439 -1.926 -0.182", "H 2.880 1.423 0.526", "H 1.793 1.914 -0.651", "H -1.990 0.011 1.059", "H 0.123 0.694 -2.461", "H -0.828 1.629 1.469", "H -0.194 0.098 -3.882", "H -0.492 0.509 2.629", "H 2.600 -1.121 1.821", "H -0.763 -2.234 -0.147", "H -1.838 0.688 -0.824", "H -2.236 -1.985 0.173", "H 1.914 -0.071 2.894", "H -0.479 2.042 -0.957"], "saddle 5": ["N 0.270 0.431 1.444", "Si -0.825 0.547 0.043", "N -0.312 -0.580 -1.311", "N -2.282 1.492 -0.046", "N 0.239 1.885 -0.691", "O 2.286 -1.164 0.482", "O 1.564 -2.026 -0.451", "O -0.372 -3.162 1.107", "O -1.779 -0.873 0.666", "O 2.816 1.102 -1.128", "H 0.791 1.271 1.693", "H -0.109 0.014 2.292", "H -0.004 -0.099 -2.157", "H -1.045 -1.239 -1.580", "H -0.947 -2.359 1.005", "H -3.202 1.147 0.210", "H 0.281 2.715 -0.095", "H 1.862 1.423 -0.984", "H -0.125 2.220 -1.586", "H 1.547 -0.615 0.912", "H 0.419 -2.897 0.575", "H 0.675 -1.311 -0.906", "H -2.280 -0.653 1.463", "H -2.297 2.461 -0.347", "H 2.829 0.271 -0.609"], "saddle 6": ["N 1.322 1.422 0.389", "Si -0.062 1.011 -0.575", "N -0.710 2.060 -1.795", "N -1.205 2.038 0.770", "N 1.011 0.055 -1.818", "O 1.530 -2.209 -0.817", "O 0.099 -2.581 -0.635", "O -1.138 -1.102 2.480", "O -0.967 -0.331 -0.160", "O 0.077 -3.491 1.716", "H 1.246 1.778 1.337", "H 2.204 0.932 0.262", "H -0.300 2.101 -2.723", "H -1.239 2.903 -1.592", "H 1.845 0.570 -2.111", "H -0.966 3.031 0.844", "H 1.340 -0.989 -1.367", "H 0.106 -3.131 0.724", "H 0.498 -0.159 -2.678", "H -1.125 1.642 1.710", "H -0.696 -1.975 2.354", "H -0.546 -1.264 -0.391", "H -1.129 -0.732 1.565", "H -2.197 1.989 0.522", "H 1.002 -3.568 1.990"]}, "run_times": ["search by a learned potential (OrbMol-v2) plus a model of solvation (25 atoms): 850 s on 32 vCPUs (AMD EPYC).", "convergence of saddles, with the descents to their ends, by B3LYP-D4 in C-PCM water, in PySCF, 13 runs (25 atoms): 132 to 1,186 s each on 8 vCPUs (AMD EPYC, Intel Xeon).", "relaxation of the lowest candidates by B3LYP-D4 in C-PCM water, in PySCF, 5 runs (25 atoms): 301 to 471 s each on 8 vCPUs (AMD EPYC).", "vibrations by B3LYP-D4 in C-PCM water, in PySCF, 11 runs (25 atoms): 455 to 770 s each on 16 vCPUs (AMD EPYC, Intel Xeon).", "def2-TZVPD single points in PySCF, in four functionals in SMD water, and in ωB97M-V also in C-PCM and a vacuum, 21 runs (4 to 25 atoms): 14 to 1,112 s each on 4 vCPUs (AMD EPYC, Intel Xeon).", "search by a learned potential (OrbMol-v2) plus a model of solvation, 4 runs (12 to 13 atoms): 116 to 329 s each on 16 vCPUs (AMD EPYC).", "relaxation of the lowest candidates by B3LYP-D4 in C-PCM water, in PySCF, 6 runs (4 to 13 atoms): 19 to 180 s each on 4 vCPUs (AMD EPYC, Intel Xeon).", "vibrations by B3LYP-D4 in C-PCM water, in PySCF, 6 runs (4 to 13 atoms): 12 to 307 s each on 4 vCPUs (AMD EPYC).", "search by a learned potential (OrbMol-v2) plus a model of solvation, with no result as it stopped with an error: 42 s on 16 vCPUs (Intel Xeon).", "search by a learned potential (OrbMol-v2) plus a model of solvation, 2 runs (4 atoms): 14 to 60 s each on 4 vCPUs (AMD EPYC)."]}